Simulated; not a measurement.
{"formula": "Ba2AuZn6Al", "space_group": "C2/m", "property": "Mössbauer parameters", "of": {"nucleus": "197Au"}, "method": {"name": "r²SCAN", "program": "dft", "known_error": "Those of linear gold(I) were 11 to 38% too small, and those of square-planar gold(III) up to 1.9 mm/s off, most of all where the measured one is near zero."}, "notes": ["Spin–orbit coupling is left out, which can move the gradients at and beside Au. In our tests it moved some heavy elements' by next to nothing, and Bi's in Bi₂Se₃ by over half.", "Where the asymmetry is near 1, the signs and Vzz's axis say little.", "The line was fitted to shifts from −1.47 to +2.45 mm/s, so one outside that range may be further off."], "values": {"sites": {"Au": {"isomer_shift_mm_per_s": null, "quadrupole_splitting_mm_per_s": 1.38, "Vzz_1e21_V_per_m2": 11.8, "asymmetry": 0.81, "Vzz_axis": "at 66° to its shortest bond (to Zn)"}}}, "structure": {"cell": {"a": 12.345, "b": 6.152, "c": 7.725, "beta": 128.5}, "sites": [["Ba", "4i", 0.2361, 0, 0.6398], ["Au", "2a", 0, 0, 0], ["Zn", "4i", 0.249, 0, 0.1366], ["Zn", "8j", 0.0677, 0.271, 0.8341], ["Al", "2d", 0, 0.5, 0.5]], "relaxed_in": "r²SCAN", "starting_structure": "a calculated one from the Alexandria database"}, "ground_state": {"method": "r²SCAN", "program": "dft", "energy_above_hull_meV_per_atom": 103, "magnetic_order": "none"}, "notes_on_the_results": {"notes": ["The parameters are for atoms at rest. Velocities are for the γ ray of 77.3 keV. The splitting has the sign of eQVzz, for the ground level's tabulated quadrupole moment Q of +547 mb (Stone, IAEA, INDC(NDS)-0833, 2021).", "At Au the isomer shift comes out as +3.51 mm/s.", "By Löwdin's projections in the DFT code, Au's d orbitals hold 9.72 electrons, and dxy + dx²−y² − (dxz + dyz)/2 − dz² is −0.03, with z along the axis of Vzz. These counts move charge from anions to cations, so they compare only between sites with like neighbours, and to about 0.03 electron. A positive imbalance makes Vzz more positive, but uneven p orbitals, which aren't counted, often outweigh it.", "The isomer shift is against a source in Pt, from the density at the nucleus by a straight line that is fitted to the measured shifts of 12 sites. It misses those by nearly a fifth of their range, so the shift isn't given as a value."]}, "run_times": {"this_property": ["r²SCAN single point with electric field gradients (10 atoms, 1,764 k-points): 2.1 min on 16 vCPUs (Intel Xeon).", "r²SCAN single point with electric field gradients on a coarser k-mesh as a check (10 atoms, 972 k-points): 94 s on 4 vCPUs (Intel Xeon).", "r²SCAN single point (10 atoms, 384 k-points): 20 s on 16 vCPUs (Intel Xeon).", "Together these used 45 vCPU-minutes."]}}